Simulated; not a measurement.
{"film": "amorphous Ga–Zn oxide (Ga:Zn = 1:1)", "atoms_in_a_cell": {"Ga": 36, "Zn": 36, "O": 90}, "method": "Plane-wave PAW calculations in our DFT code, on periodic amorphous cells of about 72 metal atoms, which a learned potential quenched and r²SCAN relaxed. The other methods are single points there, and the nuclei are at rest. DD-PBE0 has 1/ε∞ of exact exchange, and HISS is a double range-separated hybrid. DD-RSH-CAM has Thomas and Fermi's range here, counting the d shells, which isn't fitted to ε(q) as the published method's is. In the gaps that share is 0.306 and that range 1.29 Å⁻¹, while for ε∞ DD-PBE0's share is 1.11 over r²SCAN's ε∞ of the cell. The structures are from the one k-point (¼, ¼, ¼), and the levels and masses from a 2×2×2 mesh that includes Γ. Permittivities are by perturbation theory, with the field on a shifted 2×2×2 mesh. The middle of the smooth cutoff is at 540 eV, or 510 in the hybrids and 570 in TASK, and the ageing's trials were at 330.", "film's_making": "The film is modelled by 8 cubic, periodic and stoichiometric cells of 162 atoms, with no surface and no hydrogen of their own. A learned potential cooled each from a melt, at 10 K/ps from 1,900 to 700 K, at no pressure. r²SCAN relaxed the cells to zero pressure, though a cube keeps a shear stress of about 1 GPa, and aged them: it put a vacancy (neutral, and +2) or a proton at each O, or a hydride beside each metal atom, relaxed, undid that and relaxed again, and kept any form that was over 0.04 eV lower with no O–O or metal–metal bond. A wider search can still find lower ones. A sputtered or ALD film isn't made so, and its structure may differ.", "definitions": "The gap is from the highest filled level to the lowest empty one. The former is a localised tail state, so it isn't a Tauc gap. An edge's zero is the electrostatic potential within 0.5 Å of the O nuclei, less the free atom's, as a mean. It depends on the PAW datasets, so only changes between films in one method mean anything. Those aren't band offsets, since the zero moves with O's neighbours, as a core level does. The mass is the mean of three at the conduction band's minimum, with no carriers. The ions' part is harmonic and at fixed strain, and one soft mode can raise it greatly, so a film's is its cells' median. A metal atom is bonded to each O within 2.65 Å for In, 2.4 for Ga and 2.5 for Zn. The number of atoms that a state is spread over is the inverse of the sum of their shares' squares. Bragg strength is the mean of the three largest |⟨exp(ik·r)⟩|², and crystal-like atoms are counted by Steinhardt's q₆, each for the more ordered of the cations and the anions. A cell that passed 0.35 or 25% was dropped.", "known_errors": "In one cell of InGaZnO₄, Γ alone gave gaps within 0.05 eV (1.1%) of this mesh's in r²SCAN, TASK, HSE06, PBE0, DD-RSH-CAM and G₀W₀, and finer meshes raised r²SCAN's ε∞ by 0.4%. G₀W₀'s gap there, at Γ, was 21% wider from HSE06 than from r²SCAN. Before any ageing, eight cells of InGaZnO₄ that were three times as large had mean gaps at Γ 11 ± 4% narrower in r²SCAN and 7 ± 2% in HSE06 than eight of this size (with standard errors). So the gap isn't converged in size, probably since a larger cell holds a deeper tail state. In r²SCAN those cells were 1.3 ± 0.8% denser, and their mean bonds 0.1 to 0.2% longer. For ten cells drawn at random across the films, r²SCAN in VASP (at 600 eV, with its own PAW datasets) gave gaps at Γ 1.2 to 2.7% narrower than our DFT code's, and pressures of 0.8 to 1.1 GPa, which our DFT code's stiffnesses turn into 0.8 to 1.2% more volume. With harder datasets, at 750 eV and Γ alone, one of them had −0.6 GPa.", "lab_check": "Against measured films, r²SCAN's densities of InGaZnO₄, In₂O₃ and Ga₂O₃ were 2.3% off and the peaks of six bond lengths 0.9% (root mean squares), within our bars of 5 and 2%. Ten measured gaps, of eight compositions from In:Ga:Zn 1:0:1 to Ga₂O₃, were compared with the nearest of ours. On average HSE06's were 21% too narrow, which misses our bar of 15%, r²SCAN's 56%, TASK's 25% and those of G₀W₀ on r²SCAN 6%, while HISS's were 8% too wide, DD-PBE0's 9% and DD-RSH-CAM's 34%. A measured gap is an extrapolated onset, which leaves out the tail states that set these. HSE06's changes with composition were off by 18% of the measured changes (0.14 eV), within our bar of 50%. With no bar set, for InGaZnO₄ and Ga₂O₃ the root of DD-PBE0's ε∞ was 3 to 5% under the refractive index at 620 to 980 nm, and that ε∞ with the ions' part was 1 and 10% over the static permittivity. The masses and edges weren't checked.", "network_in_r²SCAN": {"percent_of_atoms_by_their_number_of_bonds": {"Ga": {"4": 81, "5": 18, "6": 0}, "Zn": {"3": 2, "4": 81, "5": 16, "6": 1}, "O": {"2": 1, "3": 65, "4": 34}}, "bonds'_quartiles_Å": {"Ga–O": [1.833, 1.858, 1.893], "Zn–O": [1.937, 1.982, 2.049]}, "percent_of_linked_polyhedra_that_share": {"a corner": 90, "an edge": 10, "a face": 0}, "radius_of_a_cell's_widest_void_to_the_nuclei_Å": 2.6, "Bragg_strength": 0.21, "percent_of_crystal-like_atoms": 3, "mean_Bader_charges_e": {"Ga": 1.95, "Zn": 1.32, "O": -1.31}}, "edge_states_in_HSE06": {"highest_filled": {"atoms_that_it_is_spread_over": 8, "percent_on": {"Ga": 2, "Zn": 17, "O": 81}}, "lowest_empty": {"atoms_that_it_is_spread_over": 151, "percent_on": {"Ga": 23, "Zn": 28, "O": 50}}}, "warnings_on_these_values": ["permittivities: soft_polar_mode (in 8 of 8 cells)"], "values": {"gap, in eV": {"mean": {"r²SCAN": 1.71, "TASK": 2.8, "HSE06": 2.94, "HISS": 3.86, "DD-PBE0": 4.21, "DD-RSH-CAM": 5.03, "G₀W₀ on r²SCAN": 3.6}, "standard_deviation_over_cells": {"r²SCAN": 0.19, "TASK": 0.21, "HSE06": 0.2, "HISS": 0.21, "DD-PBE0": 0.2, "DD-RSH-CAM": 0.21, "G₀W₀ on r²SCAN": 0.21}}, "valence edge against a reference at the O atoms, in eV": {"mean": {"r²SCAN": -9.95, "TASK": -10.42, "HSE06": -10.83, "HISS": -11.83, "DD-PBE0": -11.66, "DD-RSH-CAM": -12.49}, "standard_deviation_over_cells": {"r²SCAN": 0.19, "TASK": 0.21, "HSE06": 0.2, "HISS": 0.2, "DD-PBE0": 0.2, "DD-RSH-CAM": 0.21}}, "conduction edge against a reference at the O atoms, in eV": {"mean": {"r²SCAN": -8.24, "TASK": -7.62, "HSE06": -7.89, "HISS": -7.97, "DD-PBE0": -7.45, "DD-RSH-CAM": -7.46}, "standard_deviation_over_cells": {"r²SCAN": 0.02, "TASK": 0.03, "HSE06": 0.02, "HISS": 0.02, "DD-PBE0": 0.02, "DD-RSH-CAM": 0.02}}, "electron's effective mass, in m₀": {"mean": {"r²SCAN": 0.27, "TASK": 0.326, "HSE06": 0.295}, "standard_deviation_over_cells": {"r²SCAN": 0.005, "TASK": 0.006, "HSE06": 0.005}}, "optical permittivity ε∞": {"mean": {"r²SCAN": 3.67, "DD-PBE0": 3.27}, "standard_deviation_over_cells": {"r²SCAN": 0.05, "DD-PBE0": 0.05}}, "ions' part of the static permittivity": {"median": {"r²SCAN": 7.5}, "standard_deviation_over_cells": {"r²SCAN": 0.8}}, "density, in g/cm³": {"mean": {"r²SCAN": 5.17}, "standard_deviation_over_cells": {"r²SCAN": 0.07}}, "mean Ga–O bond, in Å": {"mean": {"r²SCAN": 1.874}, "standard_deviation_over_cells": {"r²SCAN": 0.005}}, "mean Zn–O bond, in Å": {"mean": {"r²SCAN": 2.006}, "standard_deviation_over_cells": {"r²SCAN": 0.009}}, "mean number of bonds of Ga": {"mean": {"r²SCAN": 4.19}, "standard_deviation_over_cells": {"r²SCAN": 0.05}}, "mean number of bonds of Zn": {"mean": {"r²SCAN": 4.15}, "standard_deviation_over_cells": {"r²SCAN": 0.08}}, "mean number of bonds of O": {"mean": {"r²SCAN": 3.33}, "standard_deviation_over_cells": {"r²SCAN": 0.04}}}, "ageing_in_r²SCAN": {"trials": 2872, "of_which_lowered_the_cell": 4, "lower_forms_taken": 4, "each_cell's_fall_in_energy_eV": [0.0, 0.0, 0.0, 0.44, 0.16, 0.0, 0.26, 0.0], "like_trials_afterwards_at_random_sites": 192, "falls_of_over_0.04_eV_in_those": []}, "note_on_the_runs": "A run of the ageing, or of its test, holds dozens to hundreds of relaxations, of which only the longest gives the steps and atoms below. A figure in a warning there is one run's.", "run_times": ["anneals by molecular dynamics, and relaxations with a learned potential, and not DFT, 7 runs (162 atoms): 119 to 1,100 s each on one shared H100.", "r²SCAN relaxation of the atoms and the volume, in our DFT code, 8 runs (162 atoms): 31 to 51 s each on 16 vCPUs (AMD EPYC).", "r²SCAN relaxations that age the cell, in our DFT code, 9 runs (161 to 163 atoms): 61 to 1,210 s each on one H200.", "permittivities by perturbation theory, in r²SCAN and then DD-PBE0, in our DFT code, 8 runs (162 atoms): 147 to 162 s each on one H200.", "single points in r²SCAN, TASK, HSE06, HISS, DD-PBE0, DD-RSH-CAM, with the search for lower states, in our DFT code, 8 runs (162 atoms): 147 to 185 s each on one H200.", "G₀W₀ on r²SCAN, in our DFT code, 8 runs (162 atoms): 34 to 40 s each on one H200.", "effective masses by perturbation theory, in r²SCAN, TASK and HSE06, in our DFT code, 8 runs (162 atoms): 19 to 35 s each on one H200.", "r²SCAN relaxations that test the cell's ageing, in our DFT code, 8 runs (161 atoms): 74 to 97 s each on one H200.", "r²SCAN relaxation of the atoms and the volume, in our DFT code, 3 runs (162 atoms): 8 to 13 s each on one H200."]}